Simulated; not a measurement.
{"formula": "NbOI3", "space_group": "C2", "property": "Bader charges", "method": {"name": "r²SCAN+rVV10, with Bader's analysis of the density", "program": "our DFT code", "known_error": "In our tests on over 100 crystals, our DFT code's and VASP's mean charges of an element differed by 0.01 e in the median, and by about 0.3 e at most, in perchlorates, where our DFT code's match a calculation with all the electrons."}, "notes": ["Sites are numbered by element in the order of the structure's list, and are given only where an element's atoms differ by 0.05 e or more.", "A Bader charge is not an oxidation state: in a salt it's usually smaller, and in an alloy it also counts how the atoms share the space.", "Our own script averages the atoms' charges, and gives any maximum of the density on a bond between two like atoms of a non-metal or metalloid to those atoms.", "The values leave out spin–orbit coupling."], "caution": "The crystal's structure or ground state is in some doubt; see the notes after the results.", "structure": {"cell": {"a": 14.592, "b": 3.929, "c": 12.611, "beta": 120.01}, "sites": [["Nb", "4c", 0.1238, 0, 0.1963], ["O", "4c", 0.1176, 0.5421, 0.1869], ["I", "4c", 0.1048, 0.0567, 0.9548], ["I", "4c", 0.1082, 0.0491, 0.3974], ["I", "4c", 0.1671, 0.5501, 0.7093]], "relaxed_in": "r²SCAN+rVV10", "starting_structure": "a calculated one from the Materials Project"}, "values": {"mean_charges_e": {"Nb": 2.18, "O": -1.1, "I": -0.36}, "charges_of_unlike_sites_e": {"I1": -0.42, "I2": -0.33, "I3": -0.34}, "mean_basin_volumes_Å3": {"Nb": 12.5, "O": 14.9, "I": 43.0}}, "ground_state": {"method": "r²SCAN+rVV10", "program": "our DFT code", "energy_above_hull_meV_per_atom": 1, "magnetic_order": "none"}, "notes_on_the_results": {"notes": ["The remaining notes are on the crystal's structure and ground state.", "At its size, the gap in r²SCAN+rVV10 is typically 20 to 40% too narrow, by our tests, and can be under half the real one."]}, "run_times": {"this_property": ["Our DFT code, r²SCAN+rVV10 single point with Bader charges (10 atoms, 135 k-points): 19 s on 16 vCPUs (AMD EPYC)."]}}